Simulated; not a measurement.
{"series": "Single H atoms in oxygen vacancies in amorphous In–Sn–Zn oxide (In:Sn:Zn = 3:1:2)", "what_changes": "the site, named by the metals about the O that was taken out", "about": "These values are gathered from the members' own records, and the series may have further members that aren't given here. A pair of members is compared in the methods that have both. The methods disagree on it if two put it in opposite orders, each by more than any stated margin, and it's otherwise too close to tell if one is within that margin. Signs are counted likewise. A percentage is null where the mean size is within the margin. Agreement between methods doesn't show that they're right.", "quantities": [{"quantity": "the level (+1/−1) from the conduction edge, in eV", "methods_and_checks": ["Plane-wave PAW DFT, in periodic amorphous cells of 52 to 72 metal atoms that a learned potential quenched and r²SCAN relaxed. r²SCAN found the structures, and the hybrids are single points there. DD-PBE0 has 1/ε∞ of exact exchange, and HISS is a double range-separated hybrid. \"HSE06, relaxed\" is no single point, but has each structure converged again in HSE06. At each charge DFT relaxed starting structures about the site, and for a full shell that stayed there a learned potential proposed more. The lowest form at the site was taken, which needn't be the lowest in the cell. Where hops were searched, it then settled, step by step, into any lower minimum that it reaches with its electrons kept, either over less than 0.2 eV or, if that minimum is no hop away, by a way no higher than its lowest hop. Values are for the settled form unless they say otherwise. Only forms with the H on metal were searched, and a hydroxyl beside trapped electrons may lie lower, as one did by 1.1 eV in r²SCAN in a cell of amorphous SnO₂. Further electrons count as the defect's if a metal within 4.2 Å of the H has a good share of them, so their trap may be a new bond beside it. Some starts at −1 moved metals, an O or the H by 1 to 3 Å to make room for one, and how fast such a form arises is unknown. The learned potential followed up only the first round of those starts, and only where that gave a new or lower form. A formation energy has the Fermi level at the conduction edge, counts O from ½O₂ and H from ½H₂ at rest, and has Kumagai and Oba's correction for a charge's images. A level (q/q′) is the Fermi level at which those charges tie. Levels are counted from the same method's conduction edge in the perfect cell, with its atoms at rest, so a negative one is in the gap and a positive one in the band. A site that has no such form, as one that traps nothing, has no value. A random sample of defects was repeated, across some tens of amorphous oxides of In or Sn with various other cations. From each method's conduction edge, 136 levels lay on average 0.53 eV higher in r²SCAN than in the RPA with G₀W₀'s edge, and 0.38 higher in HSE06 (20 and 14% of G₀W₀'s gap). DD-PBE0's and HISS's differed from the RPA's by 2 and 4% of it (root mean squares), though their gaps are 19 and 23% wider. None of those was a one-electron level, or that of a hydroxyl's own search. Shallow forms may ionise in a larger cell. Nothing that this method gives for defects in this film has been checked against measurements. Against six measured amorphous oxides with Sn or Mg, HSE06's gaps were on average 31% too narrow, and HISS's and DD-PBE0's 12 and 15% off (root mean squares). What follows is of the same method in oxides of In, Ga and Zn alone. We found no measured thermodynamic level or formation energy of this defect in an amorphous film, so those and their trends with composition are unchecked. In crystalline ZnO, r²SCAN makes H on an O site a shallow donor, as is observed. Five of hydrogen's harmonic wavenumbers in crystalline ZnO and In₂O₃ were 5.3% from measured ones in r²SCAN (root mean square, with the stretches' anharmonicity taken out), which just misses our bar of 5%. This defect's two were 8% low and 5% high. HSE06's gap of amorphous InGaZnO₄ is 21% under measured ones, and DD-PBE0's and HISS's are 8 to 9% over."], "members": [{"member": "cell 1, site 113 (InZn3)", "r²SCAN": 0.88, "HSE06": 0.71, "DD-PBE0": 0.4, "HISS": 0.3}, {"member": "cell 1, site 123 (In3)", "note": "Its trapped form is shallow in r²SCAN.", "r²SCAN": 0.98, "HSE06": 0.79, "DD-PBE0": 0.48, "HISS": 0.45, "HSE06, relaxed": 0.75}, {"member": "cell 2, site 144 (In2SnZn)", "note": "Its trapped form is shallow in r²SCAN.", "r²SCAN": 1.44, "HSE06": 1.31, "DD-PBE0": 1.01, "HISS": 1.04, "HSE06, relaxed": 1.27}, {"member": "cell 2, site 88 (InSnZn2)", "note": "Its trapped form is shallow in r²SCAN.", "r²SCAN": 0.88, "HSE06": 0.67, "DD-PBE0": 0.36, "HISS": 0.33, "HSE06, relaxed": 0.63}, {"member": "cell 3, site 88 (In4)", "note": "Its trapped form is shallow in r²SCAN.", "r²SCAN": 1.42, "HSE06": 1.32, "DD-PBE0": 1.02, "HISS": 1.14, "HSE06, relaxed": 1.28}, {"member": "cell 3, site 96 (In2Zn)", "note": "Its trapped form is shallow in r²SCAN.", "r²SCAN": 1.07, "HSE06": 0.91, "DD-PBE0": 0.61, "HISS": 0.64, "HSE06, relaxed": 0.86}, {"member": "cell 4, site 110 (In4)", "note": "Its trapped form is shallow in r²SCAN.", "r²SCAN": 1.46, "HSE06": 1.41, "DD-PBE0": 1.12, "HISS": 1.28, "HSE06, relaxed": 1.33}, {"member": "cell 4, site 136 (InSn2)", "note": "Its trapped form is shallow in r²SCAN.", "r²SCAN": 0.91, "HSE06": 0.75, "DD-PBE0": 0.45, "HISS": 0.5, "HSE06, relaxed": 0.7}, {"member": "cell 5, site 111 (In2SnZn)", "note": "Its trapped form is shallow in r²SCAN.", "r²SCAN": 1.26, "HSE06": 1.04, "DD-PBE0": 0.74, "HISS": 0.68, "HSE06, relaxed": 1.0}, {"member": "cell 5, site 93 (In2Zn2)", "note": "Its defect led to a lower form of the cell. Its trapped form is shallow in r²SCAN.", "r²SCAN": 1.19, "HSE06": 1.02, "DD-PBE0": 0.73, "HISS": 0.69, "HSE06, relaxed": 0.98}, {"member": "cell 6, site 115 (In2SnZn)", "note": "Its trapped form is shallow in r²SCAN.", "r²SCAN": 1.07, "HSE06": 0.87, "DD-PBE0": 0.57, "HISS": 0.55, "HSE06, relaxed": 0.81}, {"member": "cell 6, site 136 (In3Zn)", "note": "Its trapped form is shallow in r²SCAN.", "r²SCAN": 0.85, "HSE06": 0.69, "DD-PBE0": 0.39, "HISS": 0.39, "HSE06, relaxed": 0.63}], "agreement": {"margin": 0.05, "all methods": {"on_each_member's_sign": {"agree": 12, "disagree": 0}, "on_each_pair's_order": {"agree": 52, "disagree": 0, "too_close_to_tell": 14}}, "HSE06 against r²SCAN": {"on_each_member's_sign": {"agree": 12, "disagree": 0}, "on_each_pair's_order": {"agree": 55, "disagree": 0, "too_close_to_tell": 11}, "mean_difference": -0.16, "mean_absolute_difference_as_percent_of_the_mean_size": 14.3, "mean_absolute_difference_in_changes_between_members_as_percent_of_their_mean_size": 19.8}, "DD-PBE0 against r²SCAN": {"on_each_member's_sign": {"agree": 12, "disagree": 0}, "on_each_pair's_order": {"agree": 55, "disagree": 0, "too_close_to_tell": 11}, "mean_difference": -0.461, "mean_absolute_difference_as_percent_of_the_mean_size": 41.2, "mean_absolute_difference_in_changes_between_members_as_percent_of_their_mean_size": 21.3}, "HISS against r²SCAN": {"on_each_member's_sign": {"agree": 12, "disagree": 0}, "on_each_pair's_order": {"agree": 52, "disagree": 0, "too_close_to_tell": 14}, "mean_difference": -0.452, "mean_absolute_difference_as_percent_of_the_mean_size": 40.4, "mean_absolute_difference_in_changes_between_members_as_percent_of_their_mean_size": 50.6}, "HSE06, relaxed against r²SCAN": {"on_each_member's_sign": {"agree": 11, "disagree": 0}, "on_each_pair's_order": {"agree": 47, "disagree": 0, "too_close_to_tell": 8}, "mean_difference": -0.208, "mean_absolute_difference_as_percent_of_the_mean_size": 18.3, "mean_absolute_difference_in_changes_between_members_as_percent_of_their_mean_size": 18.9}}}, {"quantity": "the level (+1/−1) from the conduction edge once each charge has made the most downhill of its lowest few hops, if any, in eV", "methods_and_checks": ["Plane-wave PAW DFT, in periodic amorphous cells of 52 to 72 metal atoms that a learned potential quenched and r²SCAN relaxed. r²SCAN found the structures, and the hybrids are single points there. DD-PBE0 has 1/ε∞ of exact exchange, and HISS is a double range-separated hybrid. \"HSE06, relaxed\" is no single point, but has each structure converged again in HSE06. At each charge DFT relaxed starting structures about the site, and for a full shell that stayed there a learned potential proposed more. The lowest form at the site was taken, which needn't be the lowest in the cell. Where hops were searched, it then settled, step by step, into any lower minimum that it reaches with its electrons kept, either over less than 0.2 eV or, if that minimum is no hop away, by a way no higher than its lowest hop. Values are for the settled form unless they say otherwise. Only forms with the H on metal were searched, and a hydroxyl beside trapped electrons may lie lower, as one did by 1.1 eV in r²SCAN in a cell of amorphous SnO₂. Further electrons count as the defect's if a metal within 4.2 Å of the H has a good share of them, so their trap may be a new bond beside it. Some starts at −1 moved metals, an O or the H by 1 to 3 Å to make room for one, and how fast such a form arises is unknown. The learned potential followed up only the first round of those starts, and only where that gave a new or lower form. A formation energy has the Fermi level at the conduction edge, counts O from ½O₂ and H from ½H₂ at rest, and has Kumagai and Oba's correction for a charge's images. A level (q/q′) is the Fermi level at which those charges tie. Levels are counted from the same method's conduction edge in the perfect cell, with its atoms at rest, so a negative one is in the gap and a positive one in the band. A site that has no such form, as one that traps nothing, has no value. A random sample of defects was repeated, across some tens of amorphous oxides of In or Sn with various other cations. From each method's conduction edge, 136 levels lay on average 0.53 eV higher in r²SCAN than in the RPA with G₀W₀'s edge, and 0.38 higher in HSE06 (20 and 14% of G₀W₀'s gap). DD-PBE0's and HISS's differed from the RPA's by 2 and 4% of it (root mean squares), though their gaps are 19 and 23% wider. None of those was a one-electron level, or that of a hydroxyl's own search. Shallow forms may ionise in a larger cell. Nothing that this method gives for defects in this film has been checked against measurements. Against six measured amorphous oxides with Sn or Mg, HSE06's gaps were on average 31% too narrow, and HISS's and DD-PBE0's 12 and 15% off (root mean squares). What follows is of the same method in oxides of In, Ga and Zn alone. We found no measured thermodynamic level or formation energy of this defect in an amorphous film, so those and their trends with composition are unchecked. In crystalline ZnO, r²SCAN makes H on an O site a shallow donor, as is observed. Five of hydrogen's harmonic wavenumbers in crystalline ZnO and In₂O₃ were 5.3% from measured ones in r²SCAN (root mean square, with the stretches' anharmonicity taken out), which just misses our bar of 5%. This defect's two were 8% low and 5% high. HSE06's gap of amorphous InGaZnO₄ is 21% under measured ones, and DD-PBE0's and HISS's are 8 to 9% over."], "members": [{"member": "cell 1, site 113 (InZn3)", "r²SCAN": 1.0, "HSE06": 0.86, "DD-PBE0": 0.56, "HISS": 0.57, "HSE06, relaxed": 0.83}, {"member": "cell 1, site 123 (In3)", "note": "Its trapped form is shallow in r²SCAN.", "r²SCAN": 1.6, "HSE06": 1.46, "DD-PBE0": 1.15, "HISS": 1.06}, {"member": "cell 2, site 144 (In2SnZn)", "note": "Its trapped form is shallow in r²SCAN.", "r²SCAN": 1.44, "HSE06": 1.31, "DD-PBE0": 1.01, "HISS": 1.04, "HSE06, relaxed": 1.27}, {"member": "cell 2, site 88 (InSnZn2)", "note": "Its trapped form is shallow in r²SCAN.", "r²SCAN": 1.18, "HSE06": 1.0, "DD-PBE0": 0.69, "HISS": 0.6, "HSE06, relaxed": 0.96}, {"member": "cell 3, site 88 (In4)", "note": "Its trapped form is shallow in r²SCAN.", "r²SCAN": 1.42, "HSE06": 1.32, "DD-PBE0": 1.02, "HISS": 1.14, "HSE06, relaxed": 1.28}, {"member": "cell 3, site 96 (In2Zn)", "note": "Its trapped form is shallow in r²SCAN.", "r²SCAN": 1.27, "HSE06": 1.15, "DD-PBE0": 0.85, "HISS": 0.84, "HSE06, relaxed": 1.1}, {"member": "cell 4, site 110 (In4)", "note": "Its trapped form is shallow in r²SCAN.", "r²SCAN": 1.46, "HSE06": 1.41, "DD-PBE0": 1.12, "HISS": 1.28, "HSE06, relaxed": 1.33}, {"member": "cell 4, site 136 (InSn2)", "note": "Its trapped form is shallow in r²SCAN.", "r²SCAN": 0.91, "HSE06": 0.75, "DD-PBE0": 0.45, "HISS": 0.5, "HSE06, relaxed": 0.7}, {"member": "cell 5, site 111 (In2SnZn)", "note": "Its trapped form is shallow in r²SCAN.", "r²SCAN": 1.26, "HSE06": 1.04, "DD-PBE0": 0.74, "HISS": 0.68, "HSE06, relaxed": 1.0}, {"member": "cell 5, site 93 (In2Zn2)", "note": "Its defect led to a lower form of the cell. Its trapped form is shallow in r²SCAN.", "r²SCAN": 1.19, "HSE06": 1.02, "DD-PBE0": 0.73, "HISS": 0.69, "HSE06, relaxed": 0.98}, {"member": "cell 6, site 115 (In2SnZn)", "note": "Its trapped form is shallow in r²SCAN.", "r²SCAN": 1.1, "HSE06": 0.9, "DD-PBE0": 0.59, "HISS": 0.42, "HSE06, relaxed": 0.85}, {"member": "cell 6, site 136 (In3Zn)", "note": "Its trapped form is shallow in r²SCAN.", "r²SCAN": 0.97, "HSE06": 0.78, "DD-PBE0": 0.45, "HISS": 0.25, "HSE06, relaxed": 0.73}], "agreement": {"margin": 0.05, "all methods": {"on_each_member's_sign": {"agree": 12, "disagree": 0}, "on_each_pair's_order": {"agree": 51, "disagree": 5, "too_close_to_tell": 10}}, "HSE06 against r²SCAN": {"on_each_member's_sign": {"agree": 12, "disagree": 0}, "on_each_pair's_order": {"agree": 55, "disagree": 0, "too_close_to_tell": 11}, "mean_difference": -0.15, "mean_absolute_difference_as_percent_of_the_mean_size": 12.2, "mean_absolute_difference_in_changes_between_members_as_percent_of_their_mean_size": 21.3}, "DD-PBE0 against r²SCAN": {"on_each_member's_sign": {"agree": 12, "disagree": 0}, "on_each_pair's_order": {"agree": 55, "disagree": 0, "too_close_to_tell": 11}, "mean_difference": -0.453, "mean_absolute_difference_as_percent_of_the_mean_size": 36.8, "mean_absolute_difference_in_changes_between_members_as_percent_of_their_mean_size": 23.9}, "HISS against r²SCAN": {"on_each_member's_sign": {"agree": 12, "disagree": 0}, "on_each_pair's_order": {"agree": 52, "disagree": 5, "too_close_to_tell": 9}, "mean_difference": -0.478, "mean_absolute_difference_as_percent_of_the_mean_size": 38.7, "mean_absolute_difference_in_changes_between_members_as_percent_of_their_mean_size": 70.8}, "HSE06, relaxed against r²SCAN": {"on_each_member's_sign": {"agree": 11, "disagree": 0}, "on_each_pair's_order": {"agree": 45, "disagree": 0, "too_close_to_tell": 10}, "mean_difference": -0.197, "mean_absolute_difference_as_percent_of_the_mean_size": 16.4, "mean_absolute_difference_in_changes_between_members_as_percent_of_their_mean_size": 22.8}}}, {"quantity": "the formation energy at charge +1, in eV", "methods_and_checks": ["Plane-wave PAW DFT, in periodic amorphous cells of 52 to 72 metal atoms that a learned potential quenched and r²SCAN relaxed. r²SCAN found the structures, and the hybrids are single points there. DD-PBE0 has 1/ε∞ of exact exchange, and HISS is a double range-separated hybrid. \"HSE06, relaxed\" is no single point, but has each structure converged again in HSE06. At each charge DFT relaxed starting structures about the site, and for a full shell that stayed there a learned potential proposed more. The lowest form at the site was taken, which needn't be the lowest in the cell. Where hops were searched, it then settled, step by step, into any lower minimum that it reaches with its electrons kept, either over less than 0.2 eV or, if that minimum is no hop away, by a way no higher than its lowest hop. Values are for the settled form unless they say otherwise. Only forms with the H on metal were searched, and a hydroxyl beside trapped electrons may lie lower, as one did by 1.1 eV in r²SCAN in a cell of amorphous SnO₂. Further electrons count as the defect's if a metal within 4.2 Å of the H has a good share of them, so their trap may be a new bond beside it. Some starts at −1 moved metals, an O or the H by 1 to 3 Å to make room for one, and how fast such a form arises is unknown. The learned potential followed up only the first round of those starts, and only where that gave a new or lower form. A formation energy has the Fermi level at the conduction edge, counts O from ½O₂ and H from ½H₂ at rest, and has Kumagai and Oba's correction for a charge's images. A level (q/q′) is the Fermi level at which those charges tie. Levels are counted from the same method's conduction edge in the perfect cell, with its atoms at rest, so a negative one is in the gap and a positive one in the band. A site that has no such form, as one that traps nothing, has no value. A random sample of defects was repeated, across some tens of amorphous oxides of In or Sn with various other cations. From each method's conduction edge, 136 levels lay on average 0.53 eV higher in r²SCAN than in the RPA with G₀W₀'s edge, and 0.38 higher in HSE06 (20 and 14% of G₀W₀'s gap). DD-PBE0's and HISS's differed from the RPA's by 2 and 4% of it (root mean squares), though their gaps are 19 and 23% wider. None of those was a one-electron level, or that of a hydroxyl's own search. Shallow forms may ionise in a larger cell. Nothing that this method gives for defects in this film has been checked against measurements. Against six measured amorphous oxides with Sn or Mg, HSE06's gaps were on average 31% too narrow, and HISS's and DD-PBE0's 12 and 15% off (root mean squares). What follows is of the same method in oxides of In, Ga and Zn alone. We found no measured thermodynamic level or formation energy of this defect in an amorphous film, so those and their trends with composition are unchecked. In crystalline ZnO, r²SCAN makes H on an O site a shallow donor, as is observed. Five of hydrogen's harmonic wavenumbers in crystalline ZnO and In₂O₃ were 5.3% from measured ones in r²SCAN (root mean square, with the stretches' anharmonicity taken out), which just misses our bar of 5%. This defect's two were 8% low and 5% high. HSE06's gap of amorphous InGaZnO₄ is 21% under measured ones, and DD-PBE0's and HISS's are 8 to 9% over."], "members": [{"member": "cell 1, site 113 (InZn3)", "r²SCAN": 2.71, "HSE06": 2.8, "DD-PBE0": 3.11, "HISS": 3.62}, {"member": "cell 1, site 123 (In3)", "r²SCAN": 2.62, "HSE06": 2.64, "DD-PBE0": 2.96, "HISS": 3.29, "HSE06, relaxed": 2.66}, {"member": "cell 2, site 144 (In2SnZn)", "r²SCAN": 2.91, "HSE06": 2.83, "DD-PBE0": 3.15, "HISS": 3.4, "HSE06, relaxed": 2.88}, {"member": "cell 2, site 88 (InSnZn2)", "r²SCAN": 2.39, "HSE06": 2.35, "DD-PBE0": 2.66, "HISS": 2.91, "HSE06, relaxed": 2.37}, {"member": "cell 3, site 88 (In4)", "r²SCAN": 3.11, "HSE06": 3.11, "DD-PBE0": 3.43, "HISS": 3.81, "HSE06, relaxed": 3.15}, {"member": "cell 3, site 96 (In2Zn)", "note": "Its own metals are In2Sn.", "r²SCAN": 2.02, "HSE06": 1.91, "DD-PBE0": 2.22, "HISS": 2.41, "HSE06, relaxed": 1.95}, {"member": "cell 4, site 110 (In4)", "r²SCAN": 2.45, "HSE06": 2.26, "DD-PBE0": 2.58, "HISS": 2.72, "HSE06, relaxed": 2.31}, {"member": "cell 4, site 136 (InSn2)", "r²SCAN": 2.79, "HSE06": 2.75, "DD-PBE0": 3.07, "HISS": 3.36, "HSE06, relaxed": 2.78}, {"member": "cell 5, site 111 (In2SnZn)", "r²SCAN": 2.05, "HSE06": 2.13, "DD-PBE0": 2.44, "HISS": 2.89, "HSE06, relaxed": 2.17}, {"member": "cell 5, site 93 (In2Zn2)", "note": "Its defect led to a lower form of the cell.", "r²SCAN": 2.65, "HSE06": 2.59, "DD-PBE0": 2.9, "HISS": 3.24, "HSE06, relaxed": 2.61}, {"member": "cell 6, site 115 (In2SnZn)", "r²SCAN": 2.47, "HSE06": 2.53, "DD-PBE0": 2.85, "HISS": 3.25, "HSE06, relaxed": 2.59}, {"member": "cell 6, site 136 (In3Zn)", "r²SCAN": 2.96, "HSE06": 2.95, "DD-PBE0": 3.27, "HISS": 3.65, "HSE06, relaxed": 3.0}], "agreement": {"margin": 0.05, "all methods": {"on_each_member's_sign": {"agree": 12, "disagree": 0}, "on_each_pair's_order": {"agree": 53, "disagree": 4, "too_close_to_tell": 9}}, "HSE06 against r²SCAN": {"on_each_member's_sign": {"agree": 12, "disagree": 0}, "on_each_pair's_order": {"agree": 59, "disagree": 1, "too_close_to_tell": 6}, "mean_difference": -0.0233, "mean_absolute_difference_as_percent_of_the_mean_size": 2.5, "mean_absolute_difference_in_changes_between_members_as_percent_of_their_mean_size": 24.1}, "DD-PBE0 against r²SCAN": {"on_each_member's_sign": {"agree": 12, "disagree": 0}, "on_each_pair's_order": {"agree": 58, "disagree": 1, "too_close_to_tell": 7}, "mean_difference": 0.292, "mean_absolute_difference_as_percent_of_the_mean_size": 11.3, "mean_absolute_difference_in_changes_between_members_as_percent_of_their_mean_size": 23.9}, "HISS against r²SCAN": {"on_each_member's_sign": {"agree": 12, "disagree": 0}, "on_each_pair's_order": {"agree": 53, "disagree": 4, "too_close_to_tell": 9}, "mean_difference": 0.618, "mean_absolute_difference_as_percent_of_the_mean_size": 23.8, "mean_absolute_difference_in_changes_between_members_as_percent_of_their_mean_size": 55.0}, "HSE06, relaxed against r²SCAN": {"on_each_member's_sign": {"agree": 11, "disagree": 0}, "on_each_pair's_order": {"agree": 49, "disagree": 1, "too_close_to_tell": 5}, "mean_difference": 0.00455, "mean_absolute_difference_as_percent_of_the_mean_size": 2.4, "mean_absolute_difference_in_changes_between_members_as_percent_of_their_mean_size": 21.7}}}, {"quantity": "the formation energy at charge −1, in eV", "methods_and_checks": ["Plane-wave PAW DFT, in periodic amorphous cells of 52 to 72 metal atoms that a learned potential quenched and r²SCAN relaxed. r²SCAN found the structures, and the hybrids are single points there. DD-PBE0 has 1/ε∞ of exact exchange, and HISS is a double range-separated hybrid. \"HSE06, relaxed\" is no single point, but has each structure converged again in HSE06. At each charge DFT relaxed starting structures about the site, and for a full shell that stayed there a learned potential proposed more. The lowest form at the site was taken, which needn't be the lowest in the cell. Where hops were searched, it then settled, step by step, into any lower minimum that it reaches with its electrons kept, either over less than 0.2 eV or, if that minimum is no hop away, by a way no higher than its lowest hop. Values are for the settled form unless they say otherwise. Only forms with the H on metal were searched, and a hydroxyl beside trapped electrons may lie lower, as one did by 1.1 eV in r²SCAN in a cell of amorphous SnO₂. Further electrons count as the defect's if a metal within 4.2 Å of the H has a good share of them, so their trap may be a new bond beside it. Some starts at −1 moved metals, an O or the H by 1 to 3 Å to make room for one, and how fast such a form arises is unknown. The learned potential followed up only the first round of those starts, and only where that gave a new or lower form. A formation energy has the Fermi level at the conduction edge, counts O from ½O₂ and H from ½H₂ at rest, and has Kumagai and Oba's correction for a charge's images. A level (q/q′) is the Fermi level at which those charges tie. Levels are counted from the same method's conduction edge in the perfect cell, with its atoms at rest, so a negative one is in the gap and a positive one in the band. A site that has no such form, as one that traps nothing, has no value. A random sample of defects was repeated, across some tens of amorphous oxides of In or Sn with various other cations. From each method's conduction edge, 136 levels lay on average 0.53 eV higher in r²SCAN than in the RPA with G₀W₀'s edge, and 0.38 higher in HSE06 (20 and 14% of G₀W₀'s gap). DD-PBE0's and HISS's differed from the RPA's by 2 and 4% of it (root mean squares), though their gaps are 19 and 23% wider. None of those was a one-electron level, or that of a hydroxyl's own search. Shallow forms may ionise in a larger cell. Nothing that this method gives for defects in this film has been checked against measurements. Against six measured amorphous oxides with Sn or Mg, HSE06's gaps were on average 31% too narrow, and HISS's and DD-PBE0's 12 and 15% off (root mean squares). What follows is of the same method in oxides of In, Ga and Zn alone. We found no measured thermodynamic level or formation energy of this defect in an amorphous film, so those and their trends with composition are unchecked. In crystalline ZnO, r²SCAN makes H on an O site a shallow donor, as is observed. Five of hydrogen's harmonic wavenumbers in crystalline ZnO and In₂O₃ were 5.3% from measured ones in r²SCAN (root mean square, with the stretches' anharmonicity taken out), which just misses our bar of 5%. This defect's two were 8% low and 5% high. HSE06's gap of amorphous InGaZnO₄ is 21% under measured ones, and DD-PBE0's and HISS's are 8 to 9% over."], "members": [{"member": "cell 1, site 113 (InZn3)", "r²SCAN": 4.48, "HSE06": 4.22, "DD-PBE0": 3.92, "HISS": 4.22, "HSE06, relaxed": 4.19}, {"member": "cell 1, site 123 (In3)", "note": "Its trapped form is shallow in r²SCAN.", "r²SCAN": 4.57, "HSE06": 4.22, "DD-PBE0": 3.92, "HISS": 4.19, "HSE06, relaxed": 4.17}, {"member": "cell 2, site 144 (In2SnZn)", "note": "Its trapped form is shallow in r²SCAN.", "r²SCAN": 5.79, "HSE06": 5.46, "DD-PBE0": 5.17, "HISS": 5.49, "HSE06, relaxed": 5.42}, {"member": "cell 2, site 88 (InSnZn2)", "note": "Its trapped form is shallow in r²SCAN.", "r²SCAN": 4.15, "HSE06": 3.69, "DD-PBE0": 3.39, "HISS": 3.57, "HSE06, relaxed": 3.63}, {"member": "cell 3, site 88 (In4)", "note": "Its trapped form is shallow in r²SCAN.", "r²SCAN": 5.95, "HSE06": 5.74, "DD-PBE0": 5.47, "HISS": 6.09, "HSE06, relaxed": 5.71}, {"member": "cell 3, site 96 (In2Zn)", "note": "Its trapped form is shallow in r²SCAN.", "r²SCAN": 4.17, "HSE06": 3.73, "DD-PBE0": 3.44, "HISS": 3.68, "HSE06, relaxed": 3.67}, {"member": "cell 4, site 110 (In4)", "note": "Its trapped form is shallow in r²SCAN.", "r²SCAN": 5.38, "HSE06": 5.08, "DD-PBE0": 4.83, "HISS": 5.28, "HSE06, relaxed": 4.98}, {"member": "cell 4, site 136 (InSn2)", "note": "Its trapped form is shallow in r²SCAN.", "r²SCAN": 4.62, "HSE06": 4.25, "DD-PBE0": 3.97, "HISS": 4.37, "HSE06, relaxed": 4.19}, {"member": "cell 5, site 111 (In2SnZn)", "note": "Its trapped form is shallow in r²SCAN.", "r²SCAN": 4.57, "HSE06": 4.22, "DD-PBE0": 3.92, "HISS": 4.25, "HSE06, relaxed": 4.17}, {"member": "cell 5, site 93 (In2Zn2)", "note": "Its defect led to a lower form of the cell. Its trapped form is shallow in r²SCAN.", "r²SCAN": 5.03, "HSE06": 4.63, "DD-PBE0": 4.36, "HISS": 4.63, "HSE06, relaxed": 4.58}, {"member": "cell 6, site 115 (In2SnZn)", "note": "Its trapped form is shallow in r²SCAN.", "r²SCAN": 4.61, "HSE06": 4.28, "DD-PBE0": 3.98, "HISS": 4.34, "HSE06, relaxed": 4.22}, {"member": "cell 6, site 136 (In3Zn)", "note": "Its trapped form is shallow in r²SCAN.", "r²SCAN": 4.65, "HSE06": 4.33, "DD-PBE0": 4.05, "HISS": 4.42, "HSE06, relaxed": 4.25}], "agreement": {"margin": 0.05, "all methods": {"on_each_member's_sign": {"agree": 12, "disagree": 0}, "on_each_pair's_order": {"agree": 53, "disagree": 0, "too_close_to_tell": 13}}, "HSE06 against r²SCAN": {"on_each_member's_sign": {"agree": 12, "disagree": 0}, "on_each_pair's_order": {"agree": 54, "disagree": 0, "too_close_to_tell": 12}, "mean_difference": -0.343, "mean_absolute_difference_as_percent_of_the_mean_size": 7.1, "mean_absolute_difference_in_changes_between_members_as_percent_of_their_mean_size": 12.5}, "DD-PBE0 against r²SCAN": {"on_each_member's_sign": {"agree": 12, "disagree": 0}, "on_each_pair's_order": {"agree": 54, "disagree": 0, "too_close_to_tell": 12}, "mean_difference": -0.629, "mean_absolute_difference_as_percent_of_the_mean_size": 13.0, "mean_absolute_difference_in_changes_between_members_as_percent_of_their_mean_size": 13.5}, "HISS against r²SCAN": {"on_each_member's_sign": {"agree": 12, "disagree": 0}, "on_each_pair's_order": {"agree": 55, "disagree": 0, "too_close_to_tell": 11}, "mean_difference": -0.287, "mean_absolute_difference_as_percent_of_the_mean_size": 6.4, "mean_absolute_difference_in_changes_between_members_as_percent_of_their_mean_size": 31.2}, "HSE06, relaxed against r²SCAN": {"on_each_member's_sign": {"agree": 12, "disagree": 0}, "on_each_pair's_order": {"agree": 53, "disagree": 0, "too_close_to_tell": 13}, "mean_difference": -0.399, "mean_absolute_difference_as_percent_of_the_mean_size": 8.3, "mean_absolute_difference_in_changes_between_members_as_percent_of_their_mean_size": 13.3}}}, {"quantity": "the energy of filling the same site's vacancy from H₂, from charge 0 to +1, for each H and with electrons at the conduction edge, in eV", "methods_and_checks": ["Plane-wave PAW DFT, in periodic amorphous cells of 52 to 72 metal atoms that a learned potential quenched and r²SCAN relaxed. r²SCAN found the structures, and the hybrids are single points there. DD-PBE0 has 1/ε∞ of exact exchange, and HISS is a double range-separated hybrid. \"HSE06, relaxed\" is no single point, but has each structure converged again in HSE06. At each charge DFT relaxed starting structures about the site, and for a full shell that stayed there a learned potential proposed more. The lowest form at the site was taken, which needn't be the lowest in the cell. Where hops were searched, it then settled, step by step, into any lower minimum that it reaches with its electrons kept, either over less than 0.2 eV or, if that minimum is no hop away, by a way no higher than its lowest hop. Values are for the settled form unless they say otherwise. Only forms with the H on metal were searched, and a hydroxyl beside trapped electrons may lie lower, as one did by 1.1 eV in r²SCAN in a cell of amorphous SnO₂. Further electrons count as the defect's if a metal within 4.2 Å of the H has a good share of them, so their trap may be a new bond beside it. Some starts at −1 moved metals, an O or the H by 1 to 3 Å to make room for one, and how fast such a form arises is unknown. The learned potential followed up only the first round of those starts, and only where that gave a new or lower form. A formation energy has the Fermi level at the conduction edge, counts O from ½O₂ and H from ½H₂ at rest, and has Kumagai and Oba's correction for a charge's images. A level (q/q′) is the Fermi level at which those charges tie. Levels are counted from the same method's conduction edge in the perfect cell, with its atoms at rest, so a negative one is in the gap and a positive one in the band. A site that has no such form, as one that traps nothing, has no value. A random sample of defects was repeated, across some tens of amorphous oxides of In or Sn with various other cations. From each method's conduction edge, 136 levels lay on average 0.53 eV higher in r²SCAN than in the RPA with G₀W₀'s edge, and 0.38 higher in HSE06 (20 and 14% of G₀W₀'s gap). DD-PBE0's and HISS's differed from the RPA's by 2 and 4% of it (root mean squares), though their gaps are 19 and 23% wider. None of those was a one-electron level, or that of a hydroxyl's own search. Shallow forms may ionise in a larger cell. Nothing that this method gives for defects in this film has been checked against measurements. Against six measured amorphous oxides with Sn or Mg, HSE06's gaps were on average 31% too narrow, and HISS's and DD-PBE0's 12 and 15% off (root mean squares). What follows is of the same method in oxides of In, Ga and Zn alone. We found no measured thermodynamic level or formation energy of this defect in an amorphous film, so those and their trends with composition are unchecked. In crystalline ZnO, r²SCAN makes H on an O site a shallow donor, as is observed. Five of hydrogen's harmonic wavenumbers in crystalline ZnO and In₂O₃ were 5.3% from measured ones in r²SCAN (root mean square, with the stretches' anharmonicity taken out), which just misses our bar of 5%. This defect's two were 8% low and 5% high. HSE06's gap of amorphous InGaZnO₄ is 21% under measured ones, and DD-PBE0's and HISS's are 8 to 9% over."], "members": [{"member": "cell 1, site 113 (InZn3)", "r²SCAN": -1.04, "HSE06": -0.79, "DD-PBE0": -0.49, "HISS": -0.52}, {"member": "cell 1, site 123 (In3)", "r²SCAN": -0.21, "HSE06": 0.01, "DD-PBE0": 0.3, "HISS": 0.17, "HSE06, relaxed": 0.03}, {"member": "cell 2, site 144 (In2SnZn)", "r²SCAN": -1.4, "HSE06": -1.17, "DD-PBE0": -0.87, "HISS": -0.99, "HSE06, relaxed": -1.12}, {"member": "cell 2, site 88 (InSnZn2)", "note": "The bare vacancy is shallow in r²SCAN.", "r²SCAN": -0.54, "HSE06": -0.37, "DD-PBE0": -0.07, "HISS": -0.2, "HSE06, relaxed": -0.33}, {"member": "cell 4, site 110 (In4)", "note": "The bare vacancy is shallow in r²SCAN.", "r²SCAN": -1.05, "HSE06": -0.91, "DD-PBE0": -0.62, "HISS": -0.83, "HSE06, relaxed": -0.86}, {"member": "cell 4, site 136 (InSn2)", "r²SCAN": -0.7, "HSE06": -0.46, "DD-PBE0": -0.16, "HISS": -0.22, "HSE06, relaxed": -0.43}, {"member": "cell 5, site 93 (In2Zn2)", "note": "Its defect led to a lower form of the cell. The bare vacancy is shallow in r²SCAN.", "r²SCAN": -0.99, "HSE06": -0.92, "DD-PBE0": -0.66, "HISS": -0.97, "HSE06, relaxed": -0.86}, {"member": "cell 6, site 115 (In2SnZn)", "note": "The bare vacancy is shallow in r²SCAN.", "r²SCAN": -0.75, "HSE06": -0.61, "DD-PBE0": -0.33, "HISS": -0.56, "HSE06, relaxed": -0.54}, {"member": "cell 6, site 136 (In3Zn)", "note": "The bare vacancy is shallow in r²SCAN.", "r²SCAN": -0.74, "HSE06": -0.62, "DD-PBE0": -0.35, "HISS": -0.63, "HSE06, relaxed": -0.57}], "agreement": {"margin": 0.05, "all methods": {"on_each_member's_sign": {"agree": 8, "disagree": 1}, "on_each_pair's_order": {"agree": 26, "disagree": 2, "too_close_to_tell": 8}}, "HSE06 against r²SCAN": {"on_each_member's_sign": {"agree": 8, "disagree": 0, "too_close_to_tell": 1}, "on_each_pair's_order": {"agree": 30, "disagree": 0, "too_close_to_tell": 6}, "mean_difference": 0.176, "mean_absolute_difference_as_percent_of_the_mean_size": 21.3, "mean_absolute_difference_in_changes_between_members_as_percent_of_their_mean_size": 18.6}, "DD-PBE0 against r²SCAN": {"on_each_member's_sign": {"agree": 8, "disagree": 1}, "on_each_pair's_order": {"agree": 30, "disagree": 0, "too_close_to_tell": 6}, "mean_difference": 0.463, "mean_absolute_difference_as_percent_of_the_mean_size": 56.2, "mean_absolute_difference_in_changes_between_members_as_percent_of_their_mean_size": 22.6}, "HISS against r²SCAN": {"on_each_member's_sign": {"agree": 8, "disagree": 1}, "on_each_pair's_order": {"agree": 26, "disagree": 2, "too_close_to_tell": 8}, "mean_difference": 0.297, "mean_absolute_difference_as_percent_of_the_mean_size": 36.0, "mean_absolute_difference_in_changes_between_members_as_percent_of_their_mean_size": 51.4}, "HSE06, relaxed against r²SCAN": {"on_each_member's_sign": {"agree": 7, "disagree": 0, "too_close_to_tell": 1}, "on_each_pair's_order": {"agree": 24, "disagree": 0, "too_close_to_tell": 4}, "mean_difference": 0.212, "mean_absolute_difference_as_percent_of_the_mean_size": 26.6, "mean_absolute_difference_in_changes_between_members_as_percent_of_their_mean_size": 14.5}}}, {"quantity": "the energy of filling the same site's vacancy from H₂, from charge +2 to +1, for each H and with electrons at the conduction edge, in eV", "methods_and_checks": ["Plane-wave PAW DFT, in periodic amorphous cells of 52 to 72 metal atoms that a learned potential quenched and r²SCAN relaxed. r²SCAN found the structures, and the hybrids are single points there. DD-PBE0 has 1/ε∞ of exact exchange, and HISS is a double range-separated hybrid. \"HSE06, relaxed\" is no single point, but has each structure converged again in HSE06. At each charge DFT relaxed starting structures about the site, and for a full shell that stayed there a learned potential proposed more. The lowest form at the site was taken, which needn't be the lowest in the cell. Where hops were searched, it then settled, step by step, into any lower minimum that it reaches with its electrons kept, either over less than 0.2 eV or, if that minimum is no hop away, by a way no higher than its lowest hop. Values are for the settled form unless they say otherwise. Only forms with the H on metal were searched, and a hydroxyl beside trapped electrons may lie lower, as one did by 1.1 eV in r²SCAN in a cell of amorphous SnO₂. Further electrons count as the defect's if a metal within 4.2 Å of the H has a good share of them, so their trap may be a new bond beside it. Some starts at −1 moved metals, an O or the H by 1 to 3 Å to make room for one, and how fast such a form arises is unknown. The learned potential followed up only the first round of those starts, and only where that gave a new or lower form. A formation energy has the Fermi level at the conduction edge, counts O from ½O₂ and H from ½H₂ at rest, and has Kumagai and Oba's correction for a charge's images. A level (q/q′) is the Fermi level at which those charges tie. Levels are counted from the same method's conduction edge in the perfect cell, with its atoms at rest, so a negative one is in the gap and a positive one in the band. A site that has no such form, as one that traps nothing, has no value. A random sample of defects was repeated, across some tens of amorphous oxides of In or Sn with various other cations. From each method's conduction edge, 136 levels lay on average 0.53 eV higher in r²SCAN than in the RPA with G₀W₀'s edge, and 0.38 higher in HSE06 (20 and 14% of G₀W₀'s gap). DD-PBE0's and HISS's differed from the RPA's by 2 and 4% of it (root mean squares), though their gaps are 19 and 23% wider. None of those was a one-electron level, or that of a hydroxyl's own search. Shallow forms may ionise in a larger cell. Nothing that this method gives for defects in this film has been checked against measurements. Against six measured amorphous oxides with Sn or Mg, HSE06's gaps were on average 31% too narrow, and HISS's and DD-PBE0's 12 and 15% off (root mean squares). What follows is of the same method in oxides of In, Ga and Zn alone. We found no measured thermodynamic level or formation energy of this defect in an amorphous film, so those and their trends with composition are unchecked. In crystalline ZnO, r²SCAN makes H on an O site a shallow donor, as is observed. Five of hydrogen's harmonic wavenumbers in crystalline ZnO and In₂O₃ were 5.3% from measured ones in r²SCAN (root mean square, with the stretches' anharmonicity taken out), which just misses our bar of 5%. This defect's two were 8% low and 5% high. HSE06's gap of amorphous InGaZnO₄ is 21% under measured ones, and DD-PBE0's and HISS's are 8 to 9% over."], "members": [{"member": "cell 1, site 113 (InZn3)", "r²SCAN": -0.61, "HSE06": -0.75, "DD-PBE0": -1.07, "HISS": -1.23}, {"member": "cell 1, site 123 (In3)", "r²SCAN": 0.36, "HSE06": 0.25, "DD-PBE0": -0.06, "HISS": -0.25}, {"member": "cell 2, site 144 (In2SnZn)", "r²SCAN": 0.49, "HSE06": 0.21, "DD-PBE0": -0.11, "HISS": -0.37, "HSE06, relaxed": 0.17}, {"member": "cell 2, site 88 (InSnZn2)", "r²SCAN": 0.72, "HSE06": 0.49, "DD-PBE0": 0.17, "HISS": -0.11}, {"member": "cell 3, site 88 (In4)", "r²SCAN": -0.32, "HSE06": -0.36, "DD-PBE0": -0.68, "HISS": -0.69, "HSE06, relaxed": -0.39}, {"member": "cell 3, site 96 (In2Zn)", "r²SCAN": 0.41, "HSE06": 0.18, "DD-PBE0": -0.13, "HISS": -0.25, "HSE06, relaxed": 0.15}, {"member": "cell 4, site 136 (InSn2)", "r²SCAN": 0.3, "HSE06": 0.17, "DD-PBE0": -0.15, "HISS": -0.32, "HSE06, relaxed": 0.13}, {"member": "cell 5, site 93 (In2Zn2)", "note": "Its defect led to a lower form of the cell.", "r²SCAN": -0.16, "HSE06": -0.37, "DD-PBE0": -0.68, "HISS": -0.93, "HSE06, relaxed": -0.38}, {"member": "cell 6, site 115 (In2SnZn)", "r²SCAN": 0.15, "HSE06": 0.05, "DD-PBE0": -0.26, "HISS": -0.38, "HSE06, relaxed": 0.03}, {"member": "cell 6, site 136 (In3Zn)", "r²SCAN": -0.02, "HSE06": -0.17, "DD-PBE0": -0.49, "HISS": -0.62, "HSE06, relaxed": -0.2}], "agreement": {"margin": 0.05, "all methods": {"on_each_member's_sign": {"agree": 3, "disagree": 6, "too_close_to_tell": 1}, "on_each_pair's_order": {"agree": 38, "disagree": 3, "too_close_to_tell": 4}}, "HSE06 against r²SCAN": {"on_each_member's_sign": {"agree": 8, "disagree": 0, "too_close_to_tell": 2}, "on_each_pair's_order": {"agree": 39, "disagree": 0, "too_close_to_tell": 6}, "mean_difference": -0.162, "mean_absolute_difference_as_percent_of_the_mean_size": 45.8, "mean_absolute_difference_in_changes_between_members_as_percent_of_their_mean_size": 18.0}, "DD-PBE0 against r²SCAN": {"on_each_member's_sign": {"agree": 4, "disagree": 5, "too_close_to_tell": 1}, "on_each_pair's_order": {"agree": 39, "disagree": 0, "too_close_to_tell": 6}, "mean_difference": -0.478, "mean_absolute_difference_as_percent_of_the_mean_size": 135.0, "mean_absolute_difference_in_changes_between_members_as_percent_of_their_mean_size": 18.2}, "HISS against r²SCAN": {"on_each_member's_sign": {"agree": 3, "disagree": 6, "too_close_to_tell": 1}, "on_each_pair's_order": {"agree": 39, "disagree": 3, "too_close_to_tell": 3}, "mean_difference": -0.647, "mean_absolute_difference_as_percent_of_the_mean_size": 182.8, "mean_absolute_difference_in_changes_between_members_as_percent_of_their_mean_size": 34.5}, "HSE06, relaxed against r²SCAN": {"on_each_member's_sign": {"agree": 5, "disagree": 0, "too_close_to_tell": 2}, "on_each_pair's_order": {"agree": 17, "disagree": 0, "too_close_to_tell": 4}, "mean_difference": -0.191, "mean_absolute_difference_as_percent_of_the_mean_size": 72.4, "mean_absolute_difference_in_changes_between_members_as_percent_of_their_mean_size": 27.8}}}, {"quantity": "the barrier of the lowest hop found at charge +1 (from H on metal to a hydroxyl), in eV", "methods_and_checks": ["Plane-wave PAW DFT, in periodic amorphous cells of 52 to 72 metal atoms that a learned potential quenched and r²SCAN relaxed. r²SCAN found the structures, and the hybrids are single points there. DD-PBE0 has 1/ε∞ of exact exchange, and HISS is a double range-separated hybrid. \"HSE06, relaxed\" is no single point, but has each structure converged again in HSE06. At each charge DFT relaxed starting structures about the site, and for a full shell that stayed there a learned potential proposed more. The lowest form at the site was taken, which needn't be the lowest in the cell. Where hops were searched, it then settled, step by step, into any lower minimum that it reaches with its electrons kept, either over less than 0.2 eV or, if that minimum is no hop away, by a way no higher than its lowest hop. Values are for the settled form unless they say otherwise. Only forms with the H on metal were searched, and a hydroxyl beside trapped electrons may lie lower, as one did by 1.1 eV in r²SCAN in a cell of amorphous SnO₂. Further electrons count as the defect's if a metal within 4.2 Å of the H has a good share of them, so their trap may be a new bond beside it. Some starts at −1 moved metals, an O or the H by 1 to 3 Å to make room for one, and how fast such a form arises is unknown. The learned potential followed up only the first round of those starts, and only where that gave a new or lower form. A hop moves an O or H by over 1.5 Å to another site, or changes what an H is bonded to. It keeps any trapped electrons at every minimum and saddle on its way, and in r²SCAN has a barrier back of at least 0.15 eV. Its barrier is r²SCAN's highest saddle over the start, with no zero-point energy or correction for images. Where it has several, those within 0.1 eV of that one were tested too, and some lower ones, as where its prefactor is large. Its rate adds the waiting time over any of them that lengthens the wait by a quarter or more in some method. An untested one may still be the slowest. A rate is along that one way, and counts no time in any minimum but the start. A hop's end may fall further. A single hop may be undone, so these aren't the activation energies of diffusion. A hop is a site's lowest of its sort in r²SCAN, even where the defect would sooner ionise. A site has no value where none of that sort was converged, and may have none where its search suggests a lower one, so those that have one needn't be typical. Nor has it one in a method in which the hop is shallow, with a filled level at its start or a counted saddle over the conduction edge or within 0.3 eV of it. A random sample of defects was repeated, across some tens of amorphous oxides of In or Sn with various other cations. Against the RPA at the same structures, 227 barriers differed by 14% of their mean in r²SCAN, 8% in HSE06, 7% in DD-PBE0 and 18% in HISS (root mean squares). On average r²SCAN's were 7% lower, and HISS's 7% higher. The following tests are of the same methods in amorphous In–Ga–Zn oxides, and not in this film. Converged again in cells eight times as large, in r²SCAN at the lower cutoff, 61 barriers moved by 0.10 eV (root mean square; 12% of their mean), and most where the defect rearranges the film widely. Nine more had saddles whose filled level lay over r²SCAN's conduction edge or within 0.3 eV of it, and at least four of those ionised. Even with their electrons kept at the defect, the nine fell by 25% on average (17% in HSE06 at those structures), and two by over 75%. Nothing that this method gives for defects in this film has been checked against measurements. Against six measured amorphous oxides with Sn or Mg, HSE06's gaps were on average 31% too narrow, and HISS's and DD-PBE0's 12 and 15% off (root mean squares). What follows is of the same method in oxides of In, Ga and Zn alone. We found no measured barrier or rate that is known to be this defect's, so these values are unchecked. Models of films' anneals and transistors' drift that were built on like calculations have missed their tests against measurements."], "members": [{"member": "cell 1, site 113 (InZn3)", "r²SCAN": 1.31, "HSE06": 1.35, "DD-PBE0": 1.36, "HISS": 1.53}, {"member": "cell 1, site 123 (In3)", "r²SCAN": 0.6, "HSE06": 0.62, "DD-PBE0": 0.63, "HISS": 0.76, "HSE06, relaxed": 0.63}, {"member": "cell 2, site 144 (In2SnZn)", "r²SCAN": 1.73, "HSE06": 1.77, "DD-PBE0": 1.79, "HISS": 1.96, "HSE06, relaxed": 1.77}, {"member": "cell 2, site 88 (InSnZn2)", "r²SCAN": 0.53, "HSE06": 0.58, "DD-PBE0": 0.59, "HISS": 0.78, "HSE06, relaxed": 0.6}, {"member": "cell 4, site 136 (InSn2)", "r²SCAN": 0.59, "HSE06": 0.65, "DD-PBE0": 0.66, "HISS": 0.88, "HSE06, relaxed": 0.66}, {"member": "cell 5, site 93 (In2Zn2)", "note": "Its defect led to a lower form of the cell. In r²SCAN it would probably ionise first.", "r²SCAN": 1.44, "HSE06": 1.48, "DD-PBE0": 1.5, "HISS": 1.72, "HSE06, relaxed": 1.48}, {"member": "cell 6, site 115 (In2SnZn)", "r²SCAN": 1.41, "HSE06": 1.49, "DD-PBE0": 1.51, "HISS": 1.79, "HSE06, relaxed": 1.48}, {"member": "cell 6, site 136 (In3Zn)", "r²SCAN": 1.17, "HSE06": 1.17, "DD-PBE0": 1.18, "HISS": 1.3, "HSE06, relaxed": 1.18}], "agreement": {"margin": 0.05, "all methods": {"on_each_member's_sign": {"agree": 8, "disagree": 0}, "on_each_pair's_order": {"agree": 25, "disagree": 0, "too_close_to_tell": 3}}, "HSE06 against r²SCAN": {"on_each_member's_sign": {"agree": 8, "disagree": 0}, "on_each_pair's_order": {"agree": 25, "disagree": 0, "too_close_to_tell": 3}, "mean_difference": 0.0413, "mean_absolute_difference_as_percent_of_the_mean_size": 3.8, "mean_absolute_difference_in_changes_between_members_as_percent_of_their_mean_size": 5.2}, "DD-PBE0 against r²SCAN": {"on_each_member's_sign": {"agree": 8, "disagree": 0}, "on_each_pair's_order": {"agree": 25, "disagree": 0, "too_close_to_tell": 3}, "mean_difference": 0.055, "mean_absolute_difference_as_percent_of_the_mean_size": 5.0, "mean_absolute_difference_in_changes_between_members_as_percent_of_their_mean_size": 5.7}, "HISS against r²SCAN": {"on_each_member's_sign": {"agree": 8, "disagree": 0}, "on_each_pair's_order": {"agree": 25, "disagree": 0, "too_close_to_tell": 3}, "mean_difference": 0.243, "mean_absolute_difference_as_percent_of_the_mean_size": 22.1, "mean_absolute_difference_in_changes_between_members_as_percent_of_their_mean_size": 17.1}, "HSE06, relaxed against r²SCAN": {"on_each_member's_sign": {"agree": 7, "disagree": 0}, "on_each_pair's_order": {"agree": 18, "disagree": 0, "too_close_to_tell": 3}, "mean_difference": 0.0471, "mean_absolute_difference_as_percent_of_the_mean_size": 4.4, "mean_absolute_difference_in_changes_between_members_as_percent_of_their_mean_size": 4.7}}}, {"quantity": "the barrier of the lowest hop found at charge +1 (H moves among the metals), in eV", "methods_and_checks": ["Plane-wave PAW DFT, in periodic amorphous cells of 52 to 72 metal atoms that a learned potential quenched and r²SCAN relaxed. r²SCAN found the structures, and the hybrids are single points there. DD-PBE0 has 1/ε∞ of exact exchange, and HISS is a double range-separated hybrid. \"HSE06, relaxed\" is no single point, but has each structure converged again in HSE06. At each charge DFT relaxed starting structures about the site, and for a full shell that stayed there a learned potential proposed more. The lowest form at the site was taken, which needn't be the lowest in the cell. Where hops were searched, it then settled, step by step, into any lower minimum that it reaches with its electrons kept, either over less than 0.2 eV or, if that minimum is no hop away, by a way no higher than its lowest hop. Values are for the settled form unless they say otherwise. Only forms with the H on metal were searched, and a hydroxyl beside trapped electrons may lie lower, as one did by 1.1 eV in r²SCAN in a cell of amorphous SnO₂. Further electrons count as the defect's if a metal within 4.2 Å of the H has a good share of them, so their trap may be a new bond beside it. Some starts at −1 moved metals, an O or the H by 1 to 3 Å to make room for one, and how fast such a form arises is unknown. The learned potential followed up only the first round of those starts, and only where that gave a new or lower form. A hop moves an O or H by over 1.5 Å to another site, or changes what an H is bonded to. It keeps any trapped electrons at every minimum and saddle on its way, and in r²SCAN has a barrier back of at least 0.15 eV. Its barrier is r²SCAN's highest saddle over the start, with no zero-point energy or correction for images. Where it has several, those within 0.1 eV of that one were tested too, and some lower ones, as where its prefactor is large. Its rate adds the waiting time over any of them that lengthens the wait by a quarter or more in some method. An untested one may still be the slowest. A rate is along that one way, and counts no time in any minimum but the start. A hop's end may fall further. A single hop may be undone, so these aren't the activation energies of diffusion. A hop is a site's lowest of its sort in r²SCAN, even where the defect would sooner ionise. A site has no value where none of that sort was converged, and may have none where its search suggests a lower one, so those that have one needn't be typical. Nor has it one in a method in which the hop is shallow, with a filled level at its start or a counted saddle over the conduction edge or within 0.3 eV of it. A random sample of defects was repeated, across some tens of amorphous oxides of In or Sn with various other cations. Against the RPA at the same structures, 227 barriers differed by 14% of their mean in r²SCAN, 8% in HSE06, 7% in DD-PBE0 and 18% in HISS (root mean squares). On average r²SCAN's were 7% lower, and HISS's 7% higher. The following tests are of the same methods in amorphous In–Ga–Zn oxides, and not in this film. Converged again in cells eight times as large, in r²SCAN at the lower cutoff, 61 barriers moved by 0.10 eV (root mean square; 12% of their mean), and most where the defect rearranges the film widely. Nine more had saddles whose filled level lay over r²SCAN's conduction edge or within 0.3 eV of it, and at least four of those ionised. Even with their electrons kept at the defect, the nine fell by 25% on average (17% in HSE06 at those structures), and two by over 75%. Nothing that this method gives for defects in this film has been checked against measurements. Against six measured amorphous oxides with Sn or Mg, HSE06's gaps were on average 31% too narrow, and HISS's and DD-PBE0's 12 and 15% off (root mean squares). What follows is of the same method in oxides of In, Ga and Zn alone. We found no measured barrier or rate that is known to be this defect's, so these values are unchecked. Models of films' anneals and transistors' drift that were built on like calculations have missed their tests against measurements."], "members": [{"member": "cell 1, site 113 (InZn3)", "r²SCAN": 2.02, "HSE06": 1.96, "DD-PBE0": 1.96, "HISS": 1.88}, {"member": "cell 2, site 144 (In2SnZn)", "r²SCAN": 1.27, "HSE06": 1.32, "DD-PBE0": 1.33, "HISS": 1.46, "HSE06, relaxed": 1.32}, {"member": "cell 3, site 88 (In4)", "note": "In r²SCAN it would probably ionise first.", "r²SCAN": 1.8, "HSE06": 1.81, "DD-PBE0": 1.82, "HISS": 1.95, "HSE06, relaxed": 1.79}, {"member": "cell 4, site 110 (In4)", "note": "In r²SCAN it would probably ionise first.", "r²SCAN": 1.98, "HSE06": 1.96, "DD-PBE0": 1.98, "HISS": 2.1, "HSE06, relaxed": 1.96}, {"member": "cell 4, site 136 (InSn2)", "r²SCAN": 1.13, "HSE06": 1.05, "DD-PBE0": 1.05, "HISS": 1.07, "HSE06, relaxed": 1.05}, {"member": "cell 6, site 115 (In2SnZn)", "r²SCAN": 1.19, "HSE06": 1.2, "DD-PBE0": 1.2, "HISS": 1.31, "HSE06, relaxed": 1.18}], "agreement": {"margin": 0.05, "all methods": {"on_each_member's_sign": {"agree": 6, "disagree": 0}, "on_each_pair's_order": {"agree": 13, "disagree": 1, "too_close_to_tell": 1}}, "HSE06 against r²SCAN": {"on_each_member's_sign": {"agree": 6, "disagree": 0}, "on_each_pair's_order": {"agree": 14, "disagree": 0, "too_close_to_tell": 1}, "mean_difference": -0.015, "mean_absolute_difference_as_percent_of_the_mean_size": 2.4, "mean_absolute_difference_in_changes_between_members_as_percent_of_their_mean_size": 12.1}, "DD-PBE0 against r²SCAN": {"on_each_member's_sign": {"agree": 6, "disagree": 0}, "on_each_pair's_order": {"agree": 14, "disagree": 0, "too_close_to_tell": 1}, "mean_difference": -0.00833, "mean_absolute_difference_as_percent_of_the_mean_size": 2.4, "mean_absolute_difference_in_changes_between_members_as_percent_of_their_mean_size": 12.9}, "HISS against r²SCAN": {"on_each_member's_sign": {"agree": 6, "disagree": 0}, "on_each_pair's_order": {"agree": 13, "disagree": 1, "too_close_to_tell": 1}, "mean_difference": 0.0633, "mean_absolute_difference_as_percent_of_the_mean_size": 8.3, "mean_absolute_difference_in_changes_between_members_as_percent_of_their_mean_size": 31.0}, "HSE06, relaxed against r²SCAN": {"on_each_member's_sign": {"agree": 5, "disagree": 0}, "on_each_pair's_order": {"agree": 10, "disagree": 0}, "mean_difference": -0.014, "mean_absolute_difference_as_percent_of_the_mean_size": 2.3, "mean_absolute_difference_in_changes_between_members_as_percent_of_their_mean_size": 11.7}}}]}